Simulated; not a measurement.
{"material": "amorphous Si₅₀Se₅₀", "family": "selector and phase-change alloys", "design": {"base": "Se", "second": "Si", "second_percent": 50, "third": null, "third_percent": 0, "fourth": null, "fourth_percent": 0}, "nominal_atomic_percent": {"Se": 50.0, "Si": 50.0}, "method": "One cell of this glass, which learned potentials quenched from the melt and DFT then relaxed. One cell's values scatter about the glass's. The melts were cooled under a load, which was chosen to bring six trial glasses near their measured densities. So fast a quench leaves more disorder than a real glass has, and the composition may really crystallise or unmix. VASP then calculated the cells in r²SCAN+rVV10 at one k-point, without spin. A learned potential proposes how the ions follow a strain or a field, and directions in which it slides are pinned. That can leave one cell's modulus a fifth too high. The moduli are Voigt's averages, an upper bound. Neighbours are counted within 0.4 Å of the sum of their covalent radii but not across four-membered rings, and their means are over the atoms. The mean bond length averages each kind of bond's median. The formation energy is from the elements' crystals and molecules, with no correction. The electrons' responses are plain r²SCAN's. The spectrum is of independent electrons on a finer mesh, with the empty bands raised by HSE06's shift. Tauc's line is fitted where α is 100,000 to 400,000 per cm. The index is at 1550 nm, from that spectrum alone. The index leaves out the defects' absorption, below the Tauc gap or under 0.25 eV in r²SCAN. A nearly gapless cell's index can be a fifth from the others'.", "check_against_measurements": {"summary": "Against measurements on chalcogenide films and glasses, this method's mean error, and its root-mean-square error in a change, were: density 3% low and 4% (32 cases, and 1 with no value); Young's modulus 14% low and 20% (32 cases); index 7% high and 11% (18 cases); dielectric constant κ 4% high and 24% (8 cases, and 2 with no value); Tauc gap 22% low and 29% (27 cases). Over amorphous materials of all sorts, they were 1% high and 2% for 50 bond lengths, and 1% high and 13% for 53 coordination numbers. Between like materials the Tauc gap did no better than predicting no change. There were too few cases to judge dielectric constant κ. No formation energy or thermal conductivity was compared.", "properties": {"density": {"bar": "met", "least_change_taken_as_resolved": "10%"}, "Young's modulus": {"bar": "missed, with an error in a change of 20%, against a bar of 13% and 44% for predicting no change", "least_change_taken_as_resolved": "22%"}, "refractive index": {"bar": "missed, with an error in a change of 11%, against a bar of 3.5% and 22% for predicting no change", "least_change_taken_as_resolved": "13%"}, "mean bond length": {"bar": "missed, with an error in a change of 2.7% among films, against a bar of 2% and 22% for predicting no change", "least_change_taken_as_resolved": "4%"}, "mean coordination number": {"bar": "missed, with an error in a change of 13% (15% among films), against a bar of 10% and 69% for predicting no change", "least_change_taken_as_resolved": "17%"}}, "failed": {"Tauc gap, between like materials": "an error in a change of 29%, against a bar of 9% and 24% for predicting no change"}}, "atoms_in_the_cell": {"Se": 50, "Si": 50}, "density_g_per_cm3": 3.44, "youngs_modulus_gpa": 36.156, "mean_coordination": 3.02, "mean_bond_length_angstrom": 2.322, "formation_energy_ev_per_atom": -0.222, "static_dielectric_constant": 8.92, "refractive_index": 2.676, "tauc_gap_ev": 1.595, "bulk_modulus_gpa": 27.724, "shear_modulus_gpa": 14.094, "electronic_dielectric_constant": 7.054, "hse06_gap_between_levels_at_gamma_ev": 1.083, "failures": [], "structure_from_the_learned_potential": {"cubic_cell_side_angstrom": 13.791, "positions_angstrom": {"Se": [[7.996, 13.675, 1.554], [11.987, 10.795, 11.26], [1.242, 3.222, 5.108], [7.125, 6.433, 1.644], [2.453, 13.432, 6.134], [7.091, 3.254, 8.114], [3.529, 5.91, 6.229], [6.159, 13.575, 9.885], [7.727, 11.271, 4.37], [6.721, 2.912, 13.646], [1.896, 9.576, 7.298], [10.779, 7.912, 0.831], [8.474, 9.759, 9.943], [5.517, 10.436, 7.851], [9.808, 5.818, 8.006], [5.945, 1.046, 5.634], [4.313, 0.672, 12.845], [11.267, 0.687, 13.499], [12.795, 12.866, 6.928], [13.594, 6.676, 5.768], [1.627, 3.997, 11.849], [1.784, 11.761, 11.754], [12.19, 8.108, 8.777], [10.204, 4.962, 3.486], [9.559, 0.243, 8.235], [11.636, 9.656, 4.329], [9.188, 11.201, 13.334], [3.044, 1.629, 9.288], [12.947, 4.24, 0.523], [12.769, 1.596, 3.063], [13.791, 10.355, 0.443], [0.734, 4.319, 8.391], [9.547, 0.783, 4.562], [0.528, 7.008, 1.775], [6.691, 7.243, 7.552], [1.125, 1.074, 0.272], [5.387, 11.155, 12.686], [13.71, 7.422, 12.134], [13.108, 0.831, 9.936], [11.846, 2.804, 6.906], [11.972, 4.096, 10.503], [3.91, 6.114, 0.604], [3.375, 8.443, 11.416], [4.264, 5.028, 9.305], [3.631, 0.12, 2.752], [8.251, 8.004, 4.513], [6.573, 4.657, 4.798], [0.597, 12.114, 3.776], [4.038, 10.673, 4.377], [8.853, 1.964, 11.276]], "Si": [[10.717, 3.815, 8.614], [3.753, 10.84, 11.139], [6.494, 8.825, 9.238], [9.16, 12.708, 3.315], [1.447, 7.408, 10.434], [0.205, 10.989, 10.177], [12.952, 0.32, 1.163], [3.634, 4.344, 12.897], [2.126, 5.202, 9.972], [8.13, 5.913, 3.605], [13.051, 11.935, 1.919], [2.707, 13.322, 8.426], [11.793, 0.78, 8.049], [9.697, 9.876, 1.356], [8.037, 4.727, 0.497], [8.991, 2.311, 9.045], [4.819, 8.521, 3.707], [1.412, 5.132, 6.355], [3.038, 7.222, 4.389], [8.422, 9.358, 12.225], [6.934, 5.62, 10.953], [9.512, 3.499, 1.839], [10.977, 11.231, 2.742], [11.936, 8.468, 11.063], [0.425, 2.727, 1.697], [0.525, 8.962, 9.003], [4.313, 13.496, 4.859], [4.164, 2.37, 2.63], [5.706, 9.241, 1.615], [1.237, 8.418, 5.409], [0.118, 9.896, 4.012], [8.89, 5.603, 12.282], [8.304, 1.742, 2.854], [2.161, 3.672, 3.028], [10.051, 7.711, 12.442], [5.248, 3.964, 11.174], [2.442, 5.954, 2.441], [7.803, 9.571, 2.796], [4.829, 1.52, 10.732], [3.52, 10.001, 2.212], [10.208, 3.712, 11.904], [11.085, 2.937, 0.165], [1.163, 9.229, 2.048], [7.642, 5.464, 8.69], [4.547, 12.001, 9.244], [4.469, 2.575, 0.317], [6.228, 9.018, 13.028], [5.646, 7.704, 11.162], [6.263, 2.548, 3.834], [0.343, 12.886, 8.827]]}}, "structure_relaxed_by_dft": {"cubic_cell_side_angstrom": 13.722, "positions_angstrom": {"Se": [[8.035, 13.718, 1.489], [11.975, 10.792, 11.188], [0.888, 3.218, 4.987], [6.729, 6.157, 1.874], [2.555, 13.557, 6.053], [6.994, 3.315, 8.225], [3.482, 5.644, 6.052], [6.106, 13.519, 9.919], [7.575, 11.252, 4.191], [6.673, 2.932, 13.57], [1.988, 9.543, 7.253], [10.661, 7.816, 0.81], [8.441, 9.773, 9.831], [5.548, 10.511, 7.728], [9.734, 5.865, 8.009], [5.667, 1.657, 5.89], [4.36, 0.674, 12.89], [11.221, 0.661, 13.266], [12.724, 12.885, 6.809], [13.524, 6.717, 5.79], [1.591, 3.948, 11.769], [1.796, 11.777, 11.66], [12.125, 8.14, 8.69], [10.305, 5.042, 3.298], [9.461, 0.271, 8.2], [11.707, 9.669, 4.326], [9.218, 11.176, 13.236], [2.984, 1.637, 9.328], [12.822, 4.168, 0.479], [12.564, 1.464, 2.946], [0.012, 10.151, 0.406], [0.708, 4.223, 8.344], [9.329, 0.763, 4.638], [0.321, 6.841, 1.837], [6.591, 7.241, 7.469], [1.154, 1.035, 0.236], [5.322, 11.092, 12.728], [13.604, 7.297, 12.022], [13.029, 0.83, 9.86], [11.699, 2.847, 6.862], [11.871, 4.067, 10.501], [3.632, 6.179, 0.494], [3.32, 8.42, 11.394], [4.244, 5.04, 9.279], [4.13, 0.102, 2.914], [8.5, 8.053, 4.446], [6.944, 4.671, 5.032], [0.723, 12.078, 3.63], [4.035, 10.426, 4.088], [8.802, 1.894, 11.264]], "Si": [[10.614, 3.84, 8.601], [3.758, 10.79, 11.08], [6.442, 8.861, 9.121], [9.117, 12.681, 3.256], [1.426, 7.374, 10.342], [0.246, 10.988, 10.072], [12.883, 0.243, 1.02], [3.571, 4.303, 12.858], [2.09, 5.164, 9.891], [8.234, 5.948, 3.651], [13.045, 11.814, 1.829], [2.7, 13.316, 8.271], [11.694, 0.806, 7.988], [9.704, 9.858, 1.331], [7.957, 4.747, 0.536], [8.898, 2.33, 9.039], [4.944, 8.29, 3.917], [1.322, 5.049, 6.282], [3.033, 7.075, 4.266], [8.369, 9.371, 12.11], [6.838, 5.682, 10.931], [9.422, 3.468, 1.879], [10.98, 11.215, 2.74], [11.879, 8.463, 10.972], [0.358, 2.634, 1.677], [0.554, 8.955, 8.914], [4.786, 13.319, 5.172], [4.127, 2.367, 2.749], [5.818, 8.69, 1.656], [1.339, 8.356, 5.364], [0.259, 9.868, 3.961], [8.801, 5.63, 12.237], [8.14, 1.783, 2.929], [2.058, 3.559, 3.026], [9.974, 7.712, 12.34], [5.208, 3.959, 11.153], [2.277, 5.823, 2.408], [7.829, 9.485, 2.726], [4.756, 1.517, 10.755], [3.577, 9.472, 2.06], [10.086, 3.694, 11.875], [10.967, 2.864, 0.184], [1.171, 8.983, 2.008], [7.574, 5.537, 8.688], [4.513, 11.986, 9.161], [4.429, 2.588, 0.432], [6.222, 8.968, 12.959], [5.608, 7.749, 11.06], [6.171, 2.712, 3.968], [0.369, 12.867, 8.692]]}}, "run_times": ["melt and quench on a learned NEP in LAMMPS, and an anneal on PET-MAD-S 1.6, 6 runs (100 atoms): 716 to 774 s each on 4 vCPUs (Intel Xeon).", "r²SCAN+rVV10 relaxation in VASP, 6 runs (100 atoms): 375 to 1,194 s each on 16 vCPUs (AMD EPYC, Intel Xeon).", "r²SCAN response to a field in VASP, 4 runs (100 atoms): 1,224 to 2,171 s each on 16 vCPUs (AMD EPYC, Intel Xeon).", "r²SCAN+rVV10 force constants in VASP, 4 runs (100 atoms): 396 to 825 s each on 16 vCPUs (Intel Xeon).", "r²SCAN+rVV10 elastic constants in VASP, 6 runs (100 atoms): 551 to 1,313 s each on 16 vCPUs (AMD EPYC, Intel Xeon).", "HSE06 levels in VASP, 4 runs (100 atoms): 83 to 147 s each on 16 vCPUs (AMD EPYC, Intel Xeon).", "r²SCAN optical spectrum in VASP, 4 runs (100 atoms): 344 to 493 s each on 16 vCPUs (AMD EPYC, Intel Xeon)."]}